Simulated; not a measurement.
{"formula": "CaGa2P2", "space_group": "P6_3/mmc", "property": "quasiparticle band gap", "method": {"name": "G₀W₀ from r²SCAN, without phonons or spin–orbit coupling, but for the values that name the coupling", "program": "dft", "known_error": "In our tests on 44 semiconductors without heavy atoms, none an oxide, G₀W₀ from r²SCAN missed the measured band gap by 0.15 eV on average, and was more often too wide."}, "notes": ["For the gap with spin–orbit coupling, each band edge is moved as the coupling moves it in r²SCAN.", "The DFT code gives the quasiparticle levels, and our own scripts extrapolate them in plane waves and k-points and interpolate them onto a denser mesh of k-points."], "values": {"band_gap_eV": 1.02, "gap_type": "indirect", "valence_top_at": "Γ", "conduction_bottom_at": "M", "least_direct_gap_eV": 1.68, "least_direct_gap_at": "Γ", "numerical_error_eV": 0.05, "quasiparticle_weight_at_valence_top": 0.78, "quasiparticle_weight_at_conduction_bottom": 0.79, "gap_between_the_same_states_in_r²SCAN_eV": 0.52, "gap_between_the_same_states_with_bare_exchange_eV": 5.3, "band_gap_with_spin_orbit_eV": 1.01, "least_direct_gap_with_spin_orbit_eV": 1.68}, "structure": {"cell": {"a": 3.84, "c": 16.398}, "sites": [["Ca", "2a", 0, 0, 0], ["Ga", "4f", "1/3", "2/3", 0.1754], ["P", "4f", "1/3", "2/3", 0.6155]], "relaxed_in": "r²SCAN", "starting_structure": "a calculated one from the Materials Project"}, "ground_state": {"method": "r²SCAN", "program": "dft", "energy_above_hull_meV_per_atom": 0, "band_gap_eV": 0.45, "magnetic_order": "none"}, "notes_on_the_results": {"notes": ["In r²SCAN, G₀W₀'s two edge states lie 0.07 eV farther apart than r²SCAN's own band edges.", "On 72 k-points, with the screening and the empty bands cut off at 100 eV, G₀W₀'s gap is an unconverged 1.04 eV. Extrapolating the mesh, from 25 and 72 points, changes that by 0.00 eV. Extrapolating the basis, by runs with harder PAW files and cutoffs of up to 260 eV on a coarser mesh, and by a remainder that is fitted to higher cutoffs in small cells, changes it by −0.02 eV. The numerical error is about ±0.05 eV, mostly from the basis.", "Spin–orbit coupling changes r²SCAN's gap by under 0.02 eV."]}, "run_times": {"this_property": ["G₀W₀@r²SCAN quasiparticle energies with their ground state, 4 runs (10 atoms): from 8 s (4 k-points, 521 bands, 100 eV screening cutoff) to 30 s (4 k-points, 1,070 bands, 165 eV screening cutoff) on 4 vCPUs (AMD EPYC), summing to 74 s.", "G₀W₀@r²SCAN quasiparticle energies with their ground state, 2 runs (10 atoms): 22 s (72 k-points, 521 bands, 100 eV screening cutoff) and 24 s (4 k-points, 2,055 bands, 260 eV screening cutoff) on 16 vCPUs (AMD EPYC).", "r²SCAN single point with band energies (10 atoms, 128 k-points, bands at 14 k-points): 8 s on 4 vCPUs (AMD EPYC).", "r²SCAN+SOC single point with band energies (10 atoms, 98 k-points, with a search for the band edges over many further k-points): 8 s on 16 vCPUs (AMD EPYC).", "Together these used 20 vCPU-minutes."]}}